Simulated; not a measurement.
{"material": "monolayer Bi₂Te₃ on Os(0001)", "family": "contacts to monolayer semiconductors", "design": {"channel": "Bi2Te3", "contact": "Os", "face": null}, "system": "monolayer Bi₂Te₃ on Os(0001)", "channel": "Bi₂Te₃", "contact": "Os", "contact_structure": "hcp", "contact_face": "(0001)", "method": "One unstrained sheet on a slab of the contact, relaxed in r²SCAN+rVV10 by our DFT code, with 0.1 eV of Gaussian smearing, from a structure that the learned potential PET-MAD had chosen and relaxed. The Fermi level and the electrostatic potential are from r²SCAN+rVV10 single points in our DFT code. The work of separation is from r²SCAN+rVV10 single points on the whole and its two parts, in our DFT code. The free sheet's HSE06 band edges, from our DFT code, with spin–orbit shifts from HSE06 runs with and without the coupling in our DFT code, are placed by the electrostatic potential at the sheet's innermost atoms. The values are the cells' weighted mean. The check against measurements used spin–orbit shifts from r²SCAN+rVV10 in VASP, and wasn't repeated with the shifts that are used here.", "check_against_measurements": {"summary": "Against published spectra of 18 monolayers on clean conductors (such as those of Bruix et al.), hole barriers were 0.20 eV off (root mean square, and 0.64 at worst), and the change from one channel to another 0.13 eV off, while three monolayer transistors' electron barriers (Xing et al. and Liu et al.) were 0.16 to 0.63 eV under the calculated ones. The change from one contact to another is much less sure: in those spectra it was 0.23 eV off, no better than predicting no change (0.20), and in devices, mostly of thicker flakes that were calculated as one sheet, it was 0.34 eV off against 0.42, a gain that rests on one laboratory's series, with only 5 of 14 large calculated changes measured at half their size or more. One more measured contact gave no result, as its relaxation didn't settle. A later comparison, with one spectrum each of MoSSe, WSSe, PtTe₂, phosphorene, arsenene and PbI₂ (such as that of Sakano et al.), was worse: their hole barriers were 0.38 eV off (0.73 for phosphorene), and a change of channel 0.41 eV, against 0.73 for predicting none. Beyond those, only the dichalcogenides of Mo and W, PtSe₂, InSe and GaSe were compared. The other properties, the metallic compounds and most of the other contacts weren't.", "properties": {"electron barrier": {"bar": "missed, with an error of 0.23 eV in a change of contact in spectra, against 0.20 for predicting no change, though it met the bar in devices and, over all the spectra, for a change of channel", "least_change_taken_as_resolved": "0.45 eV"}, "hole barrier": {"bar": "missed, with an error of 0.23 eV in a change of contact in spectra, against 0.20 for predicting no change, though it met the bar in devices and, over all the spectra, for a change of channel", "least_change_taken_as_resolved": "0.45 eV"}}, "failed": {"a barrier's change between two contacts, against spectra": "an error in a change of 0.23 eV, against a bar of 0.40 and 0.20 for predicting no change, though it beat that against devices"}}, "limits": "This is an ideal, clean and static contact to an undoped sheet, unlike a metal that is evaporated straight onto one. The free sheet's edges are moved rigidly, which leaves out the contact's screening of the gap and the mixing of their states. Barriers read from transistors can be far lower. Only pure Fe, Co and Ni have spin, and no charge density wave is looked for, though a contact's free top layer can relax into one. The sheet can shift one thin slab's work function by up to about 0.3 eV.", "caution": "Some of these results are doubtful; see the notes after them.", "definitions": "The electron barrier is the sheet's conduction edge less the Fermi level, and the hole barrier the Fermi level less its valence edge. The spacing is between the two facing planes of atoms. The work of separation parts the two without letting either relax.", "free_sheet": {"structure": "quintuple layer", "lattice_A": [4.372, 4.372], "ionisation_energy_eV": 5.577, "electron_affinity_eV": 5.139}, "values": {"electron_barrier_eV": -0.887, "hole_barrier_eV": 1.325, "work_function_of_slab_underside_eV": 5.516, "vacuum_level_change_on_adding_sheet_eV": -1.06, "rigid_work_of_separation_J_per_m2": 1.349, "spacing_between_outer_planes_A": 2.478}, "cells": [{"contact_thickness": "5 planes", "contact_strains": [-0.0283, -0.0283], "area_A2": 115.88, "weight": 0.5, "values": {"electron_barrier_eV": -0.867, "hole_barrier_eV": 1.305, "work_function_of_slab_underside_eV": 5.494, "vacuum_level_change_on_adding_sheet_eV": -1.029, "rigid_work_of_separation_J_per_m2": 1.339, "spacing_between_outer_planes_A": 2.49}, "largest_force_eV_per_A": 0.027, "structure_from_learned_potential": {"cell_A": [[-2.186, 11.359, 0.0], [-8.744, -7.573, 0.0], [0.0, 0.0, 32.939]], "symbols": ["Bi", "Bi", "Te", "Te", "Te", "Bi", "Bi", "Te", "Te", "Te", "Bi", "Bi", "Te", "Te", "Te", "Bi", "Bi", "Te", "Te", "Te", "Bi", "Bi", "Te", "Te", "Te", "Bi", "Bi", "Te", "Te", "Te", "Bi", "Bi", "Te", "Te", "Te", "Os", "Os", "Os", "Os", "Os", "Os", "Os", "Os", "Os", "Os", "Os", "Os", "Os", "Os", "Os", "Os", "Os", "Os", "Os", "Os", "Os", "Os", "Os", "Os", "Os", "Os", "Os", "Os", "Os", "Os", "Os", "Os", "Os", "Os", "Os", "Os", "Os", "Os", "Os", "Os", "Os", "Os", "Os", "Os", "Os", "Os", "Os", "Os", "Os", "Os", "Os", "Os", "Os", "Os", "Os", "Os", "Os", "Os", "Os", "Os", "Os", "Os", "Os", "Os", "Os", "Os", "Os", "Os", "Os", "Os", "Os", "Os", "Os", "Os", "Os", "Os", "Os", "Os", "Os", "Os", "Os", "Os", "Os", "Os", "Os", "Os", "Os", "Os", "Os", "Os", "Os", "Os", "Os", "Os", "Os"], "positions_A": [[-7.94, -4.453, 24.18], [-7.875, -1.937, 20.075], [-5.634, -3.265, 22.008], [-8.002, -4.538, 18.371], [-7.988, -1.926, 25.93], [-10.132, -0.701, 24.178], [-10.035, 1.818, 20.061], [-7.956, 0.551, 22.087], [-10.03, -0.7, 18.37], [-10.15, 1.872, 25.901], [-5.768, -0.714, 24.22], [-5.769, 1.926, 20.054], [-3.682, 0.523, 22.007], [-5.872, -0.572, 18.133], [-5.762, 1.808, 25.905], [-7.934, 3.1, 24.217], [-7.988, 5.583, 20.062], [-5.71, 4.373, 22.092], [-7.935, 3.12, 18.002], [-7.898, 5.64, 25.904], [-1.392, -0.645, 24.212], [-1.395, 1.768, 20.074], [0.794, 0.62, 22.086], [-1.232, -0.658, 18.127], [-1.34, 1.879, 25.929], [-3.543, 3.104, 24.179], [-3.601, 5.674, 20.082], [-1.379, 4.364, 22.091], [-3.59, 3.198, 18.367], [-3.554, 5.582, 25.933], [-5.71, 6.886, 24.219], [-5.752, 9.419, 20.048], [-3.562, 8.291, 21.997], [-5.779, 6.759, 18.136], [-5.748, 9.421, 25.939], [-8.17, -4.979, 15.714], [-5.637, -4.178, 15.648], [-7.599, -2.396, 15.64], [-9.553, -0.601, 15.714], [-5.063, -1.608, 15.685], [-7.014, 0.197, 15.682], [-8.983, 1.985, 15.674], [-2.541, -0.79, 15.684], [-4.478, 0.992, 15.648], [-6.432, 2.784, 15.674], [-8.399, 4.593, 15.674], [-0.001, -0.001, 15.681], [-1.957, 1.799, 15.641], [-3.908, 3.585, 15.714], [-5.867, 5.382, 15.682], [-1.379, 4.383, 15.639], [-3.33, 6.175, 15.641], [-5.282, 7.975, 15.685], [-2.769, 8.763, 15.65], [-8.629, -3.521, 13.547], [-6.098, -2.724, 13.547], [-8.054, -0.93, 13.547], [-10.01, 0.864, 13.547], [-5.523, -0.133, 13.547], [-7.478, 1.661, 13.547], [-9.434, 3.454, 13.547], [-2.991, 0.664, 13.547], [-4.947, 2.458, 13.547], [-6.903, 4.251, 13.547], [-6.673, -5.314, 13.547], [-0.46, 1.461, 13.547], [-2.416, 3.255, 13.547], [-4.372, 5.048, 13.547], [-6.328, 6.842, 13.547], [-1.841, 5.846, 13.547], [-3.797, 7.639, 13.547], [-3.567, -1.926, 13.547], [-3.222, 10.23, 13.547], [-8.169, -4.982, 11.332], [-5.638, -4.185, 11.332], [-7.594, -2.391, 11.332], [-9.55, -0.598, 11.332], [-5.062, -1.594, 11.332], [-7.018, 0.199, 11.332], [-8.974, 1.993, 11.332], [-2.531, -0.797, 11.332], [-4.487, 0.996, 11.332], [-6.443, 2.79, 11.332], [-8.399, 4.583, 11.332], [0.0, 0.0, 11.332], [-1.956, 1.794, 11.332], [-3.912, 3.587, 11.332], [-5.868, 5.381, 11.332], [-1.381, 4.384, 11.332], [-3.337, 6.178, 11.332], [-5.292, 7.971, 11.332], [-2.761, 8.768, 11.332], [-8.629, -3.521, 9.122], [-6.098, -2.724, 9.122], [-8.054, -0.93, 9.122], [-10.01, 0.864, 9.122], [-5.523, -0.133, 9.122], [-7.478, 1.661, 9.122], [-9.434, 3.454, 9.122], [-2.991, 0.664, 9.122], [-4.947, 2.458, 9.122], [-6.903, 4.251, 9.122], [-6.673, -5.314, 9.122], [-0.46, 1.461, 9.122], [-2.416, 3.255, 9.122], [-4.372, 5.048, 9.122], [-6.328, 6.842, 9.122], [-1.841, 5.846, 9.122], [-3.797, 7.639, 9.122], [-3.567, -1.926, 9.122], [-3.222, 10.23, 9.122], [-8.169, -4.982, 7.0], [-5.638, -4.185, 7.0], [-7.594, -2.391, 7.0], [-9.55, -0.598, 7.0], [-5.062, -1.594, 7.0], [-7.018, 0.199, 7.0], [-8.974, 1.993, 7.0], [-2.531, -0.797, 7.0], [-4.487, 0.996, 7.0], [-6.443, 2.79, 7.0], [-8.399, 4.583, 7.0], [0.0, 0.0, 7.0], [-1.956, 1.794, 7.0], [-3.912, 3.587, 7.0], [-5.868, 5.381, 7.0], [-1.381, 4.384, 7.0], [-3.337, 6.178, 7.0], [-5.292, 7.971, 7.0], [-2.761, 8.768, 7.0]]}, "structure_after_dft": {"cell_A": [[-2.186, 11.359, 0.0], [-8.744, -7.573, 0.0], [0.0, 0.0, 32.939]], "symbols": ["Bi", "Bi", "Te", "Te", "Te", "Bi", "Bi", "Te", "Te", "Te", "Bi", "Bi", "Te", "Te", "Te", "Bi", "Bi", "Te", "Te", "Te", "Bi", "Bi", "Te", "Te", "Te", "Bi", "Bi", "Te", "Te", "Te", "Bi", "Bi", "Te", "Te", "Te", "Os", "Os", "Os", "Os", "Os", "Os", "Os", "Os", "Os", "Os", "Os", "Os", "Os", "Os", "Os", "Os", "Os", "Os", "Os", "Os", "Os", "Os", "Os", "Os", "Os", "Os", "Os", "Os", "Os", "Os", "Os", "Os", "Os", "Os", "Os", "Os", "Os", "Os", "Os", "Os", "Os", "Os", "Os", "Os", "Os", "Os", "Os", "Os", "Os", "Os", "Os", "Os", "Os", "Os", "Os", "Os", "Os", "Os", "Os", "Os", "Os", "Os", "Os", "Os", "Os", "Os", "Os", "Os", "Os", "Os", "Os", "Os", "Os", "Os", "Os", "Os", "Os", "Os", "Os", "Os", "Os", "Os", "Os", "Os", "Os", "Os", "Os", "Os", "Os", "Os", "Os", "Os", "Os", "Os", "Os"], "positions_A": [[-7.982, -4.474, 24.154], [-7.92, -1.844, 20.029], [-5.67, -3.255, 22.026], [-7.948, -4.419, 18.294], [-7.955, -1.941, 25.896], [-10.086, -0.723, 24.155], [-10.055, 1.802, 19.998], [-7.948, 0.571, 22.098], [-10.155, -0.726, 18.289], [-10.153, 1.873, 25.883], [-5.74, -0.682, 24.153], [-5.744, 1.914, 19.991], [-3.648, 0.541, 22.018], [-5.848, -0.565, 18.072], [-5.757, 1.801, 25.889], [-7.93, 3.102, 24.221], [-7.979, 5.608, 19.998], [-5.728, 4.356, 22.097], [-7.934, 3.118, 17.99], [-7.888, 5.644, 25.884], [-1.377, -0.684, 24.147], [-1.284, 1.764, 20.031], [0.815, 0.602, 22.095], [-1.232, -0.678, 18.068], [-1.363, 1.854, 25.897], [-3.539, 3.157, 24.165], [-3.657, 5.58, 20.029], [-1.375, 4.363, 22.127], [-3.499, 3.084, 18.28], [-3.551, 5.614, 25.901], [-5.748, 6.898, 24.152], [-5.747, 9.431, 20.096], [-3.556, 8.248, 22.004], [-5.791, 6.768, 18.075], [-5.744, 9.415, 25.901], [-8.174, -4.982, 15.701], [-5.637, -4.181, 15.652], [-7.602, -2.401, 15.633], [-9.546, -0.602, 15.7], [-5.057, -1.604, 15.667], [-7.017, 0.203, 15.678], [-8.983, 1.983, 15.655], [-2.542, -0.796, 15.667], [-4.485, 0.994, 15.651], [-6.431, 2.786, 15.656], [-8.402, 4.596, 15.655], [0.003, -0.003, 15.677], [-1.96, 1.806, 15.634], [-3.91, 3.593, 15.698], [-5.872, 5.38, 15.678], [-1.381, 4.384, 15.637], [-3.324, 6.176, 15.634], [-5.287, 7.98, 15.666], [-2.765, 8.768, 15.653], [-8.629, -3.521, 13.544], [-6.098, -2.724, 13.544], [-8.054, -0.93, 13.544], [-10.01, 0.864, 13.544], [-5.523, -0.133, 13.544], [-7.478, 1.661, 13.544], [-9.434, 3.454, 13.544], [-2.991, 0.664, 13.544], [-4.947, 2.458, 13.544], [-6.903, 4.251, 13.544], [-6.673, -5.314, 13.544], [-0.46, 1.461, 13.544], [-2.416, 3.255, 13.544], [-4.372, 5.048, 13.544], [-6.328, 6.842, 13.544], [-1.841, 5.846, 13.544], [-3.797, 7.639, 13.544], [-3.567, -1.926, 13.544], [-3.222, 10.23, 13.544], [-8.169, -4.982, 11.342], [-5.638, -4.185, 11.342], [-7.594, -2.391, 11.342], [-9.55, -0.598, 11.342], [-5.062, -1.594, 11.342], [-7.018, 0.199, 11.342], [-8.974, 1.993, 11.342], [-2.531, -0.797, 11.342], [-4.487, 0.996, 11.342], [-6.443, 2.79, 11.342], [-8.399, 4.583, 11.342], [0.0, 0.0, 11.342], [-1.956, 1.794, 11.342], [-3.912, 3.587, 11.342], [-5.868, 5.381, 11.342], [-1.381, 4.384, 11.342], [-3.337, 6.178, 11.342], [-5.292, 7.971, 11.342], [-2.761, 8.768, 11.342], [-8.629, -3.521, 9.139], [-6.098, -2.724, 9.139], [-8.054, -0.93, 9.139], [-10.01, 0.864, 9.139], [-5.523, -0.133, 9.139], [-7.478, 1.661, 9.139], [-9.434, 3.454, 9.139], [-2.991, 0.664, 9.139], [-4.947, 2.458, 9.139], [-6.903, 4.251, 9.139], [-6.673, -5.314, 9.139], [-0.46, 1.461, 9.139], [-2.416, 3.255, 9.139], [-4.372, 5.048, 9.139], [-6.328, 6.842, 9.139], [-1.841, 5.846, 9.139], [-3.797, 7.639, 9.139], [-3.567, -1.926, 9.139], [-3.222, 10.23, 9.139], [-8.169, -4.982, 7.024], [-5.638, -4.185, 7.024], [-7.594, -2.391, 7.024], [-9.55, -0.598, 7.024], [-5.062, -1.594, 7.024], [-7.018, 0.199, 7.024], [-8.974, 1.993, 7.024], [-2.531, -0.797, 7.024], [-4.487, 0.996, 7.024], [-6.443, 2.79, 7.024], [-8.399, 4.583, 7.024], [0.0, 0.0, 7.024], [-1.956, 1.794, 7.024], [-3.912, 3.587, 7.024], [-5.868, 5.381, 7.024], [-1.381, 4.384, 7.024], [-3.337, 6.178, 7.024], [-5.292, 7.971, 7.024], [-2.761, 8.768, 7.024]]}}, {"contact_thickness": "6 planes", "contact_strains": [-0.0283, -0.0283], "area_A2": 115.88, "weight": 0.5, "values": {"electron_barrier_eV": -0.907, "hole_barrier_eV": 1.345, "work_function_of_slab_underside_eV": 5.537, "vacuum_level_change_on_adding_sheet_eV": -1.09, "rigid_work_of_separation_J_per_m2": 1.36, "spacing_between_outer_planes_A": 2.467}, "largest_force_eV_per_A": 0.034, "structure_from_learned_potential": {"cell_A": [[-2.186, 11.359, 0.0], [-8.744, -7.573, 0.0], [0.0, 0.0, 35.132]], "symbols": ["Bi", "Bi", "Te", "Te", "Te", "Bi", "Bi", "Te", "Te", "Te", "Bi", "Bi", "Te", "Te", "Te", "Bi", "Bi", "Te", "Te", "Te", "Bi", "Bi", "Te", "Te", "Te", "Bi", "Bi", "Te", "Te", "Te", "Bi", "Bi", "Te", "Te", "Te", "Os", "Os", "Os", "Os", "Os", "Os", "Os", "Os", "Os", "Os", "Os", "Os", "Os", "Os", "Os", "Os", "Os", "Os", "Os", "Os", "Os", "Os", "Os", "Os", "Os", "Os", "Os", "Os", "Os", "Os", "Os", "Os", "Os", "Os", "Os", "Os", "Os", "Os", "Os", "Os", "Os", "Os", "Os", "Os", "Os", "Os", "Os", "Os", "Os", "Os", "Os", "Os", "Os", "Os", "Os", "Os", "Os", "Os", "Os", "Os", "Os", "Os", "Os", "Os", "Os", "Os", "Os", "Os", "Os", "Os", "Os", "Os", "Os", "Os", "Os", "Os", "Os", "Os", "Os", "Os", "Os", "Os", "Os", "Os", "Os", "Os", "Os", "Os", "Os", "Os", "Os", "Os", "Os", "Os", "Os", "Os", "Os", "Os", "Os", "Os", "Os", "Os", "Os", "Os", "Os", "Os", "Os", "Os", "Os", "Os", "Os", "Os", "Os", "Os"], "positions_A": [[-13.575, -1.077, 26.411], [-13.635, 1.394, 22.266], [-11.35, 0.189, 24.289], [-13.583, -1.062, 20.196], [-13.541, 1.463, 28.093], [-15.773, 2.726, 26.37], [-15.704, 5.242, 22.273], [-13.462, 3.913, 24.202], [-15.826, 2.64, 20.566], [-15.816, 5.254, 28.12], [-11.349, 2.705, 26.409], [-11.395, 5.241, 22.244], [-9.208, 4.113, 24.194], [-11.437, 2.577, 20.326], [-11.399, 5.239, 28.132], [-13.6, 6.469, 26.41], [-13.598, 9.103, 22.243], [-11.512, 7.706, 24.198], [-13.699, 6.604, 20.327], [-13.592, 8.988, 28.102], [-7.029, 2.696, 26.37], [-6.944, 5.212, 22.247], [-4.858, 3.948, 24.276], [-6.93, 2.688, 20.563], [-7.049, 5.268, 28.097], [-9.226, 6.531, 26.414], [-9.226, 8.96, 22.271], [-7.039, 7.795, 24.281], [-9.066, 6.538, 20.325], [-9.166, 9.057, 28.128], [-11.371, 10.279, 26.379], [-11.44, 12.859, 22.272], [-9.213, 11.55, 24.285], [-11.42, 10.382, 20.561], [-11.378, 12.76, 28.125], [-8.178, -4.976, 17.879], [-5.639, -4.186, 17.876], [-7.594, -2.386, 17.835], [-9.546, -0.6, 17.908], [-5.063, -1.591, 17.909], [-7.017, 0.198, 17.833], [-8.968, 1.99, 17.835], [-2.53, -0.789, 17.843], [-4.492, 0.992, 17.835], [-6.446, 2.787, 17.909], [-8.406, 4.578, 17.843], [0.012, 0.004, 17.88], [-1.957, 1.78, 17.879], [-3.908, 3.585, 17.876], [-5.877, 5.373, 17.869], [-1.372, 4.379, 17.842], [-3.325, 6.172, 17.868], [-5.293, 7.981, 17.869], [-2.76, 8.77, 17.876], [-8.629, -3.521, 15.742], [-6.098, -2.724, 15.742], [-8.054, -0.93, 15.742], [-10.01, 0.864, 15.742], [-5.523, -0.133, 15.742], [-7.478, 1.661, 15.742], [-9.434, 3.454, 15.742], [-2.991, 0.664, 15.742], [-4.947, 2.458, 15.742], [-6.903, 4.251, 15.742], [-6.673, -5.314, 15.742], [-0.46, 1.461, 15.742], [-2.416, 3.255, 15.742], [-4.372, 5.048, 15.742], [-6.328, 6.842, 15.742], [-1.841, 5.846, 15.742], [-3.797, 7.639, 15.742], [-3.567, -1.926, 15.742], [-3.222, 10.23, 15.742], [-8.169, -4.982, 13.523], [-5.638, -4.185, 13.523], [-7.594, -2.391, 13.523], [-9.55, -0.598, 13.523], [-5.062, -1.594, 13.523], [-7.018, 0.199, 13.523], [-8.974, 1.993, 13.523], [-2.531, -0.797, 13.523], [-4.487, 0.996, 13.523], [-6.443, 2.79, 13.523], [-8.399, 4.583, 13.523], [0.0, 0.0, 13.523], [-1.956, 1.794, 13.523], [-3.912, 3.587, 13.523], [-5.868, 5.381, 13.523], [-1.381, 4.384, 13.523], [-3.337, 6.178, 13.523], [-5.292, 7.971, 13.523], [-2.761, 8.768, 13.523], [-8.629, -3.521, 11.336], [-6.098, -2.724, 11.336], [-8.054, -0.93, 11.336], [-10.01, 0.864, 11.336], [-5.523, -0.133, 11.336], [-7.478, 1.661, 11.336], [-9.434, 3.454, 11.336], [-2.991, 0.664, 11.336], [-4.947, 2.458, 11.336], [-6.903, 4.251, 11.336], [-6.673, -5.314, 11.336], [-0.46, 1.461, 11.336], [-2.416, 3.255, 11.336], [-4.372, 5.048, 11.336], [-6.328, 6.842, 11.336], [-1.841, 5.846, 11.336], [-3.797, 7.639, 11.336], [-3.567, -1.926, 11.336], [-3.222, 10.23, 11.336], [-8.169, -4.982, 9.121], [-5.638, -4.185, 9.121], [-7.594, -2.391, 9.121], [-9.55, -0.598, 9.121], [-5.062, -1.594, 9.121], [-7.018, 0.199, 9.121], [-8.974, 1.993, 9.121], [-2.531, -0.797, 9.121], [-4.487, 0.996, 9.121], [-6.443, 2.79, 9.121], [-8.399, 4.583, 9.121], [0.0, 0.0, 9.121], [-1.956, 1.794, 9.121], [-3.912, 3.587, 9.121], [-5.868, 5.381, 9.121], [-1.381, 4.384, 9.121], [-3.337, 6.178, 9.121], [-5.292, 7.971, 9.121], [-2.761, 8.768, 9.121], [-8.629, -3.521, 7.0], [-6.098, -2.724, 7.0], [-8.054, -0.93, 7.0], [-10.01, 0.864, 7.0], [-5.523, -0.133, 7.0], [-7.478, 1.661, 7.0], [-9.434, 3.454, 7.0], [-2.991, 0.664, 7.0], [-4.947, 2.458, 7.0], [-6.903, 4.251, 7.0], [-6.673, -5.314, 7.0], [-0.46, 1.461, 7.0], [-2.416, 3.255, 7.0], [-4.372, 5.048, 7.0], [-6.328, 6.842, 7.0], [-1.841, 5.846, 7.0], [-3.797, 7.639, 7.0], [-3.567, -1.926, 7.0], [-3.222, 10.23, 7.0]]}, "structure_after_dft": {"cell_A": [[-2.186, 11.359, 0.0], [-8.744, -7.573, 0.0], [0.0, 0.0, 35.132]], "symbols": ["Bi", "Bi", "Te", "Te", "Te", "Bi", "Bi", "Te", "Te", "Te", "Bi", "Bi", "Te", "Te", "Te", "Bi", "Bi", "Te", "Te", "Te", "Bi", "Bi", "Te", "Te", "Te", "Bi", "Bi", "Te", "Te", "Te", "Bi", "Bi", "Te", "Te", "Te", "Os", "Os", "Os", "Os", "Os", "Os", "Os", "Os", "Os", "Os", "Os", "Os", "Os", "Os", "Os", "Os", "Os", "Os", "Os", "Os", "Os", "Os", "Os", "Os", "Os", "Os", "Os", "Os", "Os", "Os", "Os", "Os", "Os", "Os", "Os", "Os", "Os", "Os", "Os", "Os", "Os", "Os", "Os", "Os", "Os", "Os", "Os", "Os", "Os", "Os", "Os", "Os", "Os", "Os", "Os", "Os", "Os", "Os", "Os", "Os", "Os", "Os", "Os", "Os", "Os", "Os", "Os", "Os", "Os", "Os", "Os", "Os", "Os", "Os", "Os", "Os", "Os", "Os", "Os", "Os", "Os", "Os", "Os", "Os", "Os", "Os", "Os", "Os", "Os", "Os", "Os", "Os", "Os", "Os", "Os", "Os", "Os", "Os", "Os", "Os", "Os", "Os", "Os", "Os", "Os", "Os", "Os", "Os", "Os", "Os", "Os", "Os", "Os", "Os"], "positions_A": [[-13.579, -1.079, 26.421], [-13.646, 1.434, 22.163], [-11.397, 0.173, 24.286], [-13.577, -1.065, 20.16], [-13.518, 1.476, 28.063], [-15.817, 2.689, 26.314], [-15.828, 5.394, 22.202], [-13.518, 3.943, 24.142], [-15.731, 2.842, 20.427], [-15.785, 5.243, 28.045], [-11.411, 2.725, 26.308], [-11.387, 5.245, 22.255], [-9.215, 4.045, 24.118], [-11.438, 2.55, 20.249], [-11.392, 5.23, 28.081], [-13.559, 6.503, 26.312], [-13.567, 9.09, 22.154], [-11.457, 7.717, 24.141], [-13.72, 6.616, 20.25], [-13.589, 8.957, 28.07], [-6.976, 2.673, 26.325], [-6.955, 5.176, 22.156], [-4.839, 3.977, 24.292], [-7.164, 2.668, 20.416], [-7.074, 5.274, 28.066], [-9.213, 6.475, 26.306], [-9.037, 8.978, 22.205], [-7.011, 7.758, 24.287], [-9.036, 6.532, 20.25], [-9.192, 9.02, 28.042], [-11.385, 10.34, 26.328], [-11.514, 12.667, 22.2], [-9.211, 11.542, 24.33], [-11.293, 10.169, 20.415], [-11.397, 12.792, 28.048], [-8.177, -4.98, 17.85], [-5.64, -4.186, 17.852], [-7.601, -2.379, 17.822], [-9.55, -0.592, 17.864], [-5.066, -1.596, 17.867], [-7.018, 0.199, 17.821], [-8.96, 1.994, 17.823], [-2.53, -0.791, 17.838], [-4.493, 0.984, 17.822], [-6.438, 2.788, 17.864], [-8.405, 4.582, 17.838], [0.005, 0.006, 17.85], [-1.952, 1.787, 17.85], [-3.909, 3.585, 17.853], [-5.871, 5.375, 17.837], [-1.375, 4.381, 17.837], [-3.33, 6.178, 17.837], [-5.296, 7.977, 17.836], [-2.761, 8.771, 17.853], [-8.629, -3.521, 15.733], [-6.098, -2.724, 15.733], [-8.054, -0.93, 15.733], [-10.01, 0.864, 15.733], [-5.523, -0.133, 15.733], [-7.478, 1.661, 15.733], [-9.434, 3.454, 15.733], [-2.991, 0.664, 15.733], [-4.947, 2.458, 15.733], [-6.903, 4.251, 15.733], [-6.673, -5.314, 15.733], [-0.46, 1.461, 15.733], [-2.416, 3.255, 15.733], [-4.372, 5.048, 15.733], [-6.328, 6.842, 15.733], [-1.841, 5.846, 15.733], [-3.797, 7.639, 15.733], [-3.567, -1.926, 15.733], [-3.222, 10.23, 15.733], [-8.169, -4.982, 13.56], [-5.638, -4.185, 13.56], [-7.594, -2.391, 13.56], [-9.55, -0.598, 13.56], [-5.062, -1.594, 13.56], [-7.018, 0.199, 13.56], [-8.974, 1.993, 13.56], [-2.531, -0.797, 13.56], [-4.487, 0.996, 13.56], [-6.443, 2.79, 13.56], [-8.399, 4.583, 13.56], [0.0, 0.0, 13.56], [-1.956, 1.794, 13.56], [-3.912, 3.587, 13.56], [-5.868, 5.381, 13.56], [-1.381, 4.384, 13.56], [-3.337, 6.178, 13.56], [-5.292, 7.971, 13.56], [-2.761, 8.768, 13.56], [-8.629, -3.521, 11.327], [-6.098, -2.724, 11.327], [-8.054, -0.93, 11.327], [-10.01, 0.864, 11.327], [-5.523, -0.133, 11.327], [-7.478, 1.661, 11.327], [-9.434, 3.454, 11.327], [-2.991, 0.664, 11.327], [-4.947, 2.458, 11.327], [-6.903, 4.251, 11.327], [-6.673, -5.314, 11.327], [-0.46, 1.461, 11.327], [-2.416, 3.255, 11.327], [-4.372, 5.048, 11.327], [-6.328, 6.842, 11.327], [-1.841, 5.846, 11.327], [-3.797, 7.639, 11.327], [-3.567, -1.926, 11.327], [-3.222, 10.23, 11.327], [-8.169, -4.982, 9.153], [-5.638, -4.185, 9.153], [-7.594, -2.391, 9.153], [-9.55, -0.598, 9.153], [-5.062, -1.594, 9.153], [-7.018, 0.199, 9.153], [-8.974, 1.993, 9.153], [-2.531, -0.797, 9.153], [-4.487, 0.996, 9.153], [-6.443, 2.79, 9.153], [-8.399, 4.583, 9.153], [0.0, 0.0, 9.153], [-1.956, 1.794, 9.153], [-3.912, 3.587, 9.153], [-5.868, 5.381, 9.153], [-1.381, 4.384, 9.153], [-3.337, 6.178, 9.153], [-5.292, 7.971, 9.153], [-2.761, 8.768, 9.153], [-8.629, -3.521, 7.045], [-6.098, -2.724, 7.045], [-8.054, -0.93, 7.045], [-10.01, 0.864, 7.045], [-5.523, -0.133, 7.045], [-7.478, 1.661, 7.045], [-9.434, 3.454, 7.045], [-2.991, 0.664, 7.045], [-4.947, 2.458, 7.045], [-6.903, 4.251, 7.045], [-6.673, -5.314, 7.045], [-0.46, 1.461, 7.045], [-2.416, 3.255, 7.045], [-4.372, 5.048, 7.045], [-6.328, 6.842, 7.045], [-1.841, 5.846, 7.045], [-3.797, 7.639, 7.045], [-3.567, -1.926, 7.045], [-3.222, 10.23, 7.045]]}}], "notes_on_the_results": {"notes": ["in the slab's own method the sheet's conduction edge lies at −0.10 eV from the Fermi level, so with 0.1 eV of smearing electrons enter that band and hold the Fermi level there; the electron barrier uses HSE06's edge with its spin–orbit shift, which lies at −0.79 eV from that one", "a negative electron barrier means that there is none, and its size is overstated, by up to 0.79 eV, since in the slab's own method, which has no spin–orbit coupling, that band begins to fill so much later", "a bond in the sheet has changed by over 10%, so the barriers only say where the free sheet's edges would lie"]}, "run_times": ["starting structure from the learned potential PET-MAD, 2 runs (130 to 149 atoms): 112 to 122 s each on 16 vCPUs (AMD EPYC).", "r²SCAN+rVV10 relaxation in our DFT code, 2 runs (130 to 149 atoms): 548 to 1,837 s each on 60 vCPUs (AMD EPYC, Intel Xeon).", "r²SCAN+rVV10 single point in our DFT code, 2 runs (130 to 149 atoms): 407 to 585 s each on 60 vCPUs (AMD EPYC, Intel Xeon).", "r²SCAN+rVV10 single points on the whole and its two parts in our DFT code, 2 runs (130 to 149 atoms): 190 to 734 s each on 60 vCPUs (AMD EPYC, Intel Xeon).", "HSE06 run on the free sheet of Bi₂Te₃ for its spin–orbit shifts, without the coupling, started from r²SCAN, in our DFT code (5 atoms): 61 s on 16 vCPUs (Intel Xeon).", "HSE06 run on the free sheet of Bi₂Te₃ for its spin–orbit shifts, with the coupling, started from r²SCAN, in our DFT code (5 atoms): 1,877 s on 16 vCPUs (Intel Xeon)."]}